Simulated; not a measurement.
{"material": "amorphous Al₀.₅B₀.₅O₀.₃₃N₀.₇₈ on GaN", "family": "amorphous insulators on GaN and silicon carbide", "design": {"channel": "GaN", "host": "Al", "guest": "B", "share": 0.5, "nitrogen": 0.7}, "what": "one periodic stack of amorphous Al₀.₅B₀.₅O₀.₃₃N₀.₇₈ and GaN(0001), with two interfaces", "formula": "Al37Ga120B37H18N182O27", "method": "Quenched from the melt with the learned potential PET-MAD, and partly relaxed in r²SCAN with the channel's inner planes held. The barriers use this stack's line-up, HSE06 edges for the channel, and dielectric-dependent PBE0 edges for the vibrating glass. The channel is two mirrored halves, whose backs are capped with hydrogen and face each other across a gap.", "check_against_measurements": {"summary": "Barriers for holes were compared with 18 photoemission values from three groups, mostly of simple oxides on GaN. A change of insulator within one group's values was 0.63 eV off, against 1.03 eV for predicting no change, but among the metal oxides alone it was hardly better than predicting no change. Barriers for electrons failed the same check (1.6 eV off, no better than no change), and oxynitrides, the interface's own dipole and the other properties are unchecked.", "properties": {"barrier for holes": {"bar": "missed, with an error in a change of 0.63 eV, where 0.5 was allowed and predicting no change gives 1.03", "least_change_taken_as_resolved": "0.65 eV"}}, "failed": {"barrier for electrons": "an error in a change of 1.63 eV, against a bar of 0.50 and 1.60 for predicting no change"}}, "known_limit": "Against 12 measured cases on GaN and SiC, ten of this method's conduction edges were within about 0.8 eV, as often high as low. MgO's was about 3 eV too low, and that of an oxide of Al and Ti 1.5 eV too high. So a change in the barrier for electrons between insulators was no better than predicting none.", "caveats": ["By our own rule, a cell is partly crystallised if its cations' strongest Bragg peak is over half a perfect crystal's. Glassy ones have 0.15 to 0.4 of it, and some lie between.", "The hybrid's gaps of these glasses can miss those of real films by about 2 eV either way. Silica's is 9.9 eV against a measured 8.9 (Afanas'ev and Stesmans, 2000), and MgO's barriers on GaN are 2.3 eV for holes and 0.1 for electrons, against a measured 1.2 and 2.8 (Supardan and colleagues, 2019)."], "quench_ps": 13.8, "partly_crystallised": false, "strongest_bragg_peak_of_the_cations": 0.128, "barriers_ev": {"electrons": 2.401, "holes": -0.28}, "r2scan_gap_at_one_k_point_ev": 0.042, "largest_force_left_ev_angstrom": 0.101, "structure_from_learned_potential": {"lattice_angstrom": [[9.567, 5.524, 0.0], [-9.567, 5.524, 0.0], [0.0, 0.0, 47.251]], "sites_fractional": [["Ga", 0.9927, 0.5068, 0.5935], ["Ga", 0.178, 0.8435, 0.5941], ["Ga", 0.0014, 0.9994, 0.5885], ["Ga", 0.1537, 0.328, 0.5992], ["Ga", 0.3309, 0.6614, 0.587], ["Ga", 0.3391, 0.1658, 0.595], ["Ga", 0.5044, 0.4996, 0.5956], ["Ga", 0.6679, 0.8361, 0.5935], ["Ga", 0.504, 0.9982, 0.5905], ["Ga", 0.6705, 0.3319, 0.5921], ["Ga", 0.8462, 0.6549, 0.5955], ["Ga", 0.8353, 0.1728, 0.5908], ["N", 0.1676, 0.6702, 0.581], ["N", 0.3389, 0.0036, 0.5785], ["N", 0.1698, 0.1686, 0.5827], ["N", 0.3307, 0.4921, 0.5834], ["N", 0.4987, 0.8281, 0.5785], ["N", 0.5005, 0.3339, 0.5811], ["N", 0.6757, 0.6677, 0.584], ["N", 0.8348, 0.9995, 0.5797], ["N", 0.6653, 0.1643, 0.5781], ["N", 0.8283, 0.4942, 0.5765], ["N", 0.0031, 0.8316, 0.582], ["N", 0.0037, 0.3437, 0.5802], ["Ga", 0.1649, 0.6668, 0.538], ["Ga", 0.3339, 0.0009, 0.5378], ["Ga", 0.1689, 0.1688, 0.5391], ["Ga", 0.3328, 0.4964, 0.5389], ["Ga", 0.5009, 0.8341, 0.537], ["Ga", 0.5004, 0.3331, 0.539], ["Ga", 0.6684, 0.6662, 0.5398], ["Ga", 0.8326, 0.9999, 0.5376], ["Ga", 0.6666, 0.1673, 0.5374], ["Ga", 0.8324, 0.499, 0.5369], ["Ga", 0.9998, 0.8315, 0.5385], ["Ga", 0.0014, 0.3356, 0.5388], ["N", 0.0, 0.5, 0.5253], ["N", 0.1667, 0.8333, 0.5253], ["N", 0.0, 0.0, 0.5253], ["N", 0.1667, 0.3333, 0.5253], ["N", 0.3333, 0.6667, 0.5253], ["N", 0.3333, 0.1667, 0.5253], ["N", 0.5, 0.5, 0.5253], ["N", 0.6667, 0.8333, 0.5253], ["N", 0.5, 0.0, 0.5253], ["N", 0.6667, 0.3333, 0.5253], ["N", 0.8333, 0.6667, 0.5253], ["N", 0.8333, 0.1667, 0.5253], ["Ga", 0.0, 0.5, 0.4839], ["Ga", 0.1667, 0.8333, 0.4839], ["Ga", 0.0, 0.0, 0.4839], ["Ga", 0.1667, 0.3333, 0.4839], ["Ga", 0.3333, 0.6667, 0.4839], ["Ga", 0.3333, 0.1667, 0.4839], ["Ga", 0.5, 0.5, 0.4839], ["Ga", 0.6667, 0.8333, 0.4839], ["Ga", 0.5, 0.0, 0.4839], ["Ga", 0.6667, 0.3333, 0.4839], ["Ga", 0.8333, 0.6667, 0.4839], ["Ga", 0.8333, 0.1667, 0.4839], ["N", 0.1667, 0.6667, 0.4703], ["N", 0.3333, 1.0, 0.4703], ["N", 0.1667, 0.1667, 0.4703], ["N", 0.3333, 0.5, 0.4703], ["N", 0.5, 0.8333, 0.4703], ["N", 0.5, 0.3333, 0.4703], ["N", 0.6667, 0.6667, 0.4703], ["N", 0.8333, 1.0, 0.4703], ["N", 0.6667, 0.1667, 0.4703], ["N", 0.8333, 0.5, 0.4703], ["N", 0.0, 0.8333, 0.4703], ["N", 1.0, 0.3333, 0.4703], ["Ga", 0.1667, 0.6667, 0.4289], ["Ga", 0.3333, 1.0, 0.4289], ["Ga", 0.1667, 0.1667, 0.4289], ["Ga", 0.3333, 0.5, 0.4289], ["Ga", 0.5, 0.8333, 0.4289], ["Ga", 0.5, 0.3333, 0.4289], ["Ga", 0.6667, 0.6667, 0.4289], ["Ga", 0.8333, 1.0, 0.4289], ["Ga", 0.6667, 0.1667, 0.4289], ["Ga", 0.8333, 0.5, 0.4289], ["Ga", 0.0, 0.8333, 0.4289], ["Ga", 1.0, 0.3333, 0.4289], ["N", 0.0, 0.5, 0.4154], ["N", 0.1667, 0.8333, 0.4154], ["N", 0.0, 0.0, 0.4154], ["N", 0.1667, 0.3333, 0.4154], ["N", 0.3333, 0.6667, 0.4154], ["N", 0.3333, 0.1667, 0.4154], ["N", 0.5, 0.5, 0.4154], ["N", 0.6667, 0.8333, 0.4154], ["N", 0.5, 0.0, 0.4154], ["N", 0.6667, 0.3333, 0.4154], ["N", 0.8333, 0.6667, 0.4154], ["N", 0.8333, 0.1667, 0.4154], ["Ga", 0.0, 0.5, 0.3739], ["Ga", 0.1667, 0.8333, 0.3739], ["Ga", 0.0, 0.0, 0.3739], ["Ga", 0.1667, 0.3333, 0.3739], ["Ga", 0.3333, 0.6667, 0.3739], ["Ga", 0.3333, 0.1667, 0.3739], ["Ga", 0.5, 0.5, 0.3739], ["Ga", 0.6667, 0.8333, 0.3739], ["Ga", 0.5, 0.0, 0.3739], ["Ga", 0.6667, 0.3333, 0.3739], ["Ga", 0.8333, 0.6667, 0.3739], ["Ga", 0.8333, 0.1667, 0.3739], ["N", 0.1667, 0.6667, 0.3604], ["N", 0.3333, 1.0, 0.3604], ["N", 0.1667, 0.1667, 0.3604], ["N", 0.3333, 0.5, 0.3604], ["N", 0.5, 0.8333, 0.3604], ["N", 0.5, 0.3333, 0.3604], ["N", 0.6667, 0.6667, 0.3604], ["N", 0.8333, 1.0, 0.3604], ["N", 0.6667, 0.1667, 0.3604], ["N", 0.8333, 0.5, 0.3604], ["N", 0.0, 0.8333, 0.3604], ["N", 1.0, 0.3333, 0.3604], ["H", 0.3333, 1.0, 0.3388], ["H", 0.1667, 0.1667, 0.3388], ["H", 0.3333, 0.5, 0.3388], ["H", 0.5, 0.8333, 0.3388], ["H", 0.6667, 0.6667, 0.3388], ["H", 0.6667, 0.1667, 0.3388], ["H", 0.8333, 0.5, 0.3388], ["H", 0.0, 0.8333, 0.3388], ["H", 1.0, 0.3333, 0.3388], ["Ga", 0.0076, 0.5032, 0.0001], ["Ga", 0.1678, 0.8356, 0.9998], ["Ga", 0.9931, 0.9871, 0.9976], ["Ga", 0.1699, 0.3348, 0.9957], ["Ga", 0.3387, 0.6787, 0.0016], ["Ga", 0.3302, 0.167, 0.9985], ["Ga", 0.5029, 0.5044, 0.0061], ["Ga", 0.6664, 0.8345, 0.0017], ["Ga", 0.5061, 0.0084, 0.002], ["Ga", 0.6686, 0.3236, 0.0018], ["Ga", 0.8314, 0.6594, 0.0023], ["Ga", 0.8381, 0.161, 0.9985], ["N", 0.1681, 0.6703, 0.0141], ["N", 0.3331, 0.0013, 0.0128], ["N", 0.1585, 0.162, 0.0109], ["N", 0.3305, 0.503, 0.0123], ["N", 0.5055, 0.8399, 0.0153], ["N", 0.5026, 0.3322, 0.0144], ["N", 0.673, 0.6724, 0.0155], ["N", 0.8359, 0.9962, 0.0133], ["N", 0.6761, 0.1643, 0.0146], ["N", 0.8347, 0.494, 0.0137], ["N", 0.9998, 0.8296, 0.0137], ["N", 0.0032, 0.3338, 0.0117], ["Ga", 0.1663, 0.6673, 0.0554], ["Ga", 0.3328, 0.0002, 0.0549], ["Ga", 0.1651, 0.1661, 0.0536], ["Ga", 0.3306, 0.4994, 0.055], ["Ga", 0.501, 0.8342, 0.056], ["Ga", 0.5001, 0.3316, 0.0556], ["Ga", 0.6687, 0.6686, 0.0565], ["Ga", 0.8345, 1.0, 0.0549], ["Ga", 0.6685, 0.1662, 0.0558], ["Ga", 0.8337, 0.4989, 0.0554], ["Ga", 0.0006, 0.8339, 0.0552], ["Ga", 0.0005, 0.3331, 0.054], ["N", 0.0, 0.5, 0.0685], ["N", 0.1667, 0.8333, 0.0685], ["N", 0.0, 0.0, 0.0685], ["N", 0.1667, 0.3333, 0.0685], ["N", 0.3333, 0.6667, 0.0685], ["N", 0.3333, 0.1667, 0.0685], ["N", 0.5, 0.5, 0.0685], ["N", 0.6667, 0.8333, 0.0685], ["N", 0.5, 0.0, 0.0685], ["N", 0.6667, 0.3333, 0.0685], ["N", 0.8333, 0.6667, 0.0685], ["N", 0.8333, 0.1667, 0.0685], ["Ga", 0.0, 0.5, 0.1099], ["Ga", 0.1667, 0.8333, 0.1099], ["Ga", 0.0, 0.0, 0.1099], ["Ga", 0.1667, 0.3333, 0.1099], ["Ga", 0.3333, 0.6667, 0.1099], ["Ga", 0.3333, 0.1667, 0.1099], ["Ga", 0.5, 0.5, 0.1099], ["Ga", 0.6667, 0.8333, 0.1099], ["Ga", 0.5, 0.0, 0.1099], ["Ga", 0.6667, 0.3333, 0.1099], ["Ga", 0.8333, 0.6667, 0.1099], ["Ga", 0.8333, 0.1667, 0.1099], ["N", 0.1667, 0.6667, 0.1235], ["N", 0.3333, 1.0, 0.1235], ["N", 0.1667, 0.1667, 0.1235], ["N", 0.3333, 0.5, 0.1235], ["N", 0.5, 0.8333, 0.1235], ["N", 0.5, 0.3333, 0.1235], ["N", 0.6667, 0.6667, 0.1235], ["N", 0.8333, 1.0, 0.1235], ["N", 0.6667, 0.1667, 0.1235], ["N", 0.8333, 0.5, 0.1235], ["N", 0.0, 0.8333, 0.1235], ["N", 1.0, 0.3333, 0.1235], ["Ga", 0.1667, 0.6667, 0.1649], ["Ga", 0.3333, 1.0, 0.1649], ["Ga", 0.1667, 0.1667, 0.1649], ["Ga", 0.3333, 0.5, 0.1649], ["Ga", 0.5, 0.8333, 0.1649], ["Ga", 0.5, 0.3333, 0.1649], ["Ga", 0.6667, 0.6667, 0.1649], ["Ga", 0.8333, 1.0, 0.1649], ["Ga", 0.6667, 0.1667, 0.1649], ["Ga", 0.8333, 0.5, 0.1649], ["Ga", 0.0, 0.8333, 0.1649], ["Ga", 1.0, 0.3333, 0.1649], ["N", 0.0, 0.5, 0.1784], ["N", 0.1667, 0.8333, 0.1784], ["N", 0.0, 0.0, 0.1784], ["N", 0.1667, 0.3333, 0.1784], ["N", 0.3333, 0.6667, 0.1784], ["N", 0.3333, 0.1667, 0.1784], ["N", 0.5, 0.5, 0.1784], ["N", 0.6667, 0.8333, 0.1784], ["N", 0.5, 0.0, 0.1784], ["N", 0.6667, 0.3333, 0.1784], ["N", 0.8333, 0.6667, 0.1784], ["N", 0.8333, 0.1667, 0.1784], ["Ga", 0.0, 0.5, 0.2199], ["Ga", 0.1667, 0.8333, 0.2199], ["Ga", 0.0, 0.0, 0.2199], ["Ga", 0.1667, 0.3333, 0.2199], ["Ga", 0.3333, 0.6667, 0.2199], ["Ga", 0.3333, 0.1667, 0.2199], ["Ga", 0.5, 0.5, 0.2199], ["Ga", 0.6667, 0.8333, 0.2199], ["Ga", 0.5, 0.0, 0.2199], ["Ga", 0.6667, 0.3333, 0.2199], ["Ga", 0.8333, 0.6667, 0.2199], ["Ga", 0.8333, 0.1667, 0.2199], ["N", 0.1667, 0.6667, 0.2334], ["N", 0.3333, 1.0, 0.2334], ["N", 0.1667, 0.1667, 0.2334], ["N", 0.3333, 0.5, 0.2334], ["N", 0.5, 0.8333, 0.2334], ["N", 0.5, 0.3333, 0.2334], ["N", 0.6667, 0.6667, 0.2334], ["N", 0.8333, 1.0, 0.2334], ["N", 0.6667, 0.1667, 0.2334], ["N", 0.8333, 0.5, 0.2334], ["N", 0.0, 0.8333, 0.2334], ["N", 1.0, 0.3333, 0.2334], ["H", 0.3333, 1.0, 0.255], ["H", 0.1667, 0.1667, 0.255], ["H", 0.3333, 0.5, 0.255], ["H", 0.5, 0.8333, 0.255], ["H", 0.6667, 0.6667, 0.255], ["H", 0.6667, 0.1667, 0.255], ["H", 0.8333, 0.5, 0.255], ["H", 0.0, 0.8333, 0.255], ["H", 1.0, 0.3333, 0.255], ["N", 0.1837, 0.6716, 0.6775], ["Al", 0.0396, 0.9009, 0.7488], ["N", 0.5074, 0.4817, 0.7921], ["N", 0.4378, 0.7554, 0.6641], ["Al", 0.2425, 0.8479, 0.7033], ["B", 0.2451, 0.9214, 0.8463], ["Al", 0.2015, 0.021, 0.657], ["N", 0.7438, 0.7242, 0.9239], ["N", 0.8402, 0.84, 0.6805], ["B", 0.9977, 0.6739, 0.9588], ["O", 0.5123, 0.4837, 0.6366], ["N", 0.4883, 0.547, 0.8599], ["B", 0.8928, 0.2641, 0.8267], ["B", 0.5636, 0.2836, 0.7508], ["B", 0.7594, 0.391, 0.8452], ["B", 0.3714, 0.0018, 0.6357], ["N", 0.3524, 0.7562, 0.9644], ["N", 0.6944, 0.3402, 0.633], ["Al", 0.4829, 0.4742, 0.8983], ["Al", 0.4698, 0.5929, 0.6595], ["N", 0.852, 0.6372, 0.9596], ["Al", 0.6545, 0.368, 0.8973], ["Al", 0.4863, 0.1066, 0.8777], ["Al", 0.6284, 0.5174, 0.7067], ["Al", 0.6272, 0.0959, 0.7818], ["Al", 0.5715, 0.0547, 0.7202], ["B", 0.7794, 0.6116, 0.815], ["Al", 0.1196, 0.2819, 0.855], ["N", 0.3569, 0.2117, 0.9609], ["O", 0.9872, 0.2255, 0.8292], ["O", 0.6546, 0.8281, 0.9612], ["B", 0.5536, 0.474, 0.7669], ["Al", 0.3177, 0.1629, 0.9245], ["B", 0.9353, 0.4569, 0.7443], ["N", 0.1498, 0.0826, 0.7547], ["O", 0.8102, 0.6227, 0.7005], ["Al", 0.576, 0.6588, 0.9437], ["Al", 0.1613, 0.2221, 0.7321], ["N", 0.2671, 0.418, 0.831], ["O", 0.9189, 0.4557, 0.7726], ["Al", 0.4612, 0.8618, 0.8324], ["N", 0.1484, 0.1333, 0.8623], ["O", 0.0427, 0.0124, 0.6525], ["O", 0.3033, 0.2387, 0.791], ["N", 0.1189, 0.8128, 0.9554], ["B", 0.9289, 0.9784, 0.6688], ["N", 0.9267, 0.7703, 0.887], ["N", 0.3446, 0.6673, 0.8473], ["B", 0.8028, 0.7891, 0.7795], ["N", 0.0852, 0.2803, 0.6372], ["Al", 0.828, 0.4496, 0.9461], ["N", 0.8947, 0.0952, 0.6723], ["Al", 0.5329, 0.3348, 0.6481], ["N", 0.6362, 0.2894, 0.8618], ["Al", 0.688, 0.1683, 0.8454], ["O", 0.6169, 0.8406, 0.631], ["N", 0.222, 0.8847, 0.6345], ["B", 0.0799, 0.9162, 0.9415], ["O", 0.8244, 0.4043, 0.91], ["N", 0.6834, 0.9141, 0.7023], ["N", 0.8668, 0.3403, 0.8496], ["N", 0.0195, 0.5532, 0.9583], ["N", 0.4017, 0.3001, 0.844], ["B", 0.3987, 0.6778, 0.908], ["O", 0.1102, 0.8547, 0.8573], ["N", 0.5874, 0.43, 0.7432], ["Al", 0.8048, 0.9566, 0.9386], ["O", 0.3084, 0.5863, 0.7967], ["N", 0.6861, 0.5551, 0.8828], ["B", 0.8446, 0.7542, 0.9461], ["Al", 0.6751, 0.1616, 0.6458], ["N", 0.9694, 0.1474, 0.7237], ["Al", 0.3028, 0.8793, 0.7886], ["B", 0.3864, 0.4204, 0.8441], ["O", 0.2835, 0.85, 0.8279], ["N", 0.5882, 0.256, 0.7808], ["B", 0.9371, 0.1842, 0.6443], ["O", 0.2765, 0.2429, 0.7042], ["Al", 0.8133, 0.9959, 0.7381], ["N", 0.2862, 0.7032, 0.9083], ["N", 0.7641, 0.2003, 0.8087], ["N", 0.5787, 0.6561, 0.6944], ["N", 0.7758, 0.4824, 0.8223], ["N", 0.2497, 0.3904, 0.752], ["Al", 0.0821, 0.7127, 0.6522], ["N", 0.563, 0.0055, 0.8613], ["B", 0.238, 0.1085, 0.7777], ["B", 0.4367, 0.8904, 0.9578], ["O", 0.422, 0.8941, 0.7119], ["Al", 0.6504, 0.9162, 0.8773], ["N", 0.3759, 0.1444, 0.6361], ["O", 0.8309, 0.6839, 0.7894], ["N", 0.0814, 0.3456, 0.6876], ["N", 0.1183, 0.4069, 0.8862], ["N", 0.2132, 0.7681, 0.7573], ["N", 0.0687, 0.5399, 0.7311], ["N", 0.5109, 0.1682, 0.9146], ["Al", 0.5236, 0.3637, 0.9569], ["B", 0.8908, 0.7423, 0.6866], ["B", 0.79, 0.6855, 0.8977], ["N", 0.4119, 0.5681, 0.9217], ["O", 0.5443, 0.5257, 0.9681], ["B", 0.1501, 0.3765, 0.6603], ["O", 0.0278, 0.7885, 0.6786], ["N", 0.8196, 0.1598, 0.6293], ["B", 0.2991, 0.5623, 0.8244], ["B", 0.8399, 0.4566, 0.6444], ["B", 0.288, 0.6458, 0.665], ["Al", 0.7745, 0.3708, 0.7929], ["Al", 0.1995, 0.6976, 0.9411], ["O", 0.5101, 0.7503, 0.8881], ["N", 0.5114, 0.173, 0.731], ["B", 0.0001, 0.234, 0.9535], ["O", 0.7263, 0.8275, 0.7971], ["N", 0.7186, 0.6691, 0.8337], ["B", 0.5146, 0.8607, 0.643], ["Al", 0.4037, 0.1975, 0.7039], ["O", 0.572, 0.4229, 0.9227], ["O", 0.8211, 0.368, 0.7276], ["B", 0.2003, 0.6465, 0.7415], ["O", 0.318, 0.3113, 0.9063], ["O", 0.4872, 0.94, 0.7966], ["B", 0.7034, 0.7991, 0.6919], ["N", 0.8819, 0.4369, 0.671], ["O", 0.6788, 0.0456, 0.7496], ["B", 0.5592, 0.1615, 0.9435], ["N", 0.8696, 0.1318, 0.9585], ["N", 0.6589, 0.3023, 0.96], ["Al", 0.2243, 0.3975, 0.9184], ["N", 0.5161, 0.029, 0.9586], ["B", 0.6828, 0.7697, 0.8234], ["N", 0.4987, 0.9884, 0.6342], ["O", 0.7724, 0.9866, 0.9037], ["N", 0.8558, 0.8621, 0.7535], ["B", 0.2898, 0.5101, 0.7394], ["N", 0.1533, 0.0024, 0.9186], ["Al", 0.7354, 0.3302, 0.6951], ["N", 0.9375, 0.5881, 0.6272], ["Al", 0.9552, 0.4273, 0.8834], ["Al", 0.3088, 0.416, 0.7893], ["N", 0.0377, 0.6129, 0.8738], ["N", 0.2767, 0.5153, 0.6566], ["N", 0.3325, 0.0591, 0.8566], ["Al", 0.4753, 0.7661, 0.7052], ["N", 0.1344, 0.3348, 0.9535], ["N", 0.9439, 0.9036, 0.9538], ["B", 0.0132, 0.7249, 0.8724], ["B", 0.4817, 0.6822, 0.8583], ["Al", 0.4724, 0.3027, 0.8069], ["N", 0.3294, 0.6412, 0.7308], ["O", 0.2686, 0.0138, 0.7897], ["B", 0.2864, 0.1647, 0.8539], ["Al", 0.2036, 0.6146, 0.8751], ["N", 0.5696, 0.3489, 0.686], ["N", 0.1501, 0.8258, 0.7382], ["N", 0.6009, 0.8061, 0.8416], ["B", 0.988, 0.2059, 0.6968], ["N", 0.6845, 0.1334, 0.6863], ["B", 0.6409, 0.5885, 0.8576], ["Al", 0.0426, 0.491, 0.6935], ["O", 0.2902, 0.0173, 0.688], ["B", 0.7517, 0.0488, 0.6861], ["Al", 0.0739, 0.9664, 0.883]]}, "structure_after_r2scan": {"lattice_angstrom": [[9.567, 5.524, 0.0], [-9.567, 5.524, 0.0], [0.0, 0.0, 47.251]], "sites_fractional": [["Ga", 0.9916, 0.508, 0.5932], ["Ga", 0.1745, 0.8404, 0.5936], ["Ga", 0.9983, 0.9985, 0.5907], ["Ga", 0.1519, 0.3291, 0.599], ["Ga", 0.3283, 0.6645, 0.5968], ["Ga", 0.335, 0.1642, 0.5952], ["Ga", 0.4976, 0.4989, 0.5957], ["Ga", 0.6626, 0.8361, 0.5942], ["Ga", 0.5004, 0.9951, 0.5909], ["Ga", 0.6668, 0.3314, 0.5925], ["Ga", 0.8425, 0.6539, 0.5956], ["Ga", 0.8321, 0.1728, 0.5913], ["N", 0.1635, 0.6695, 0.5803], ["N", 0.3365, 0.003, 0.5786], ["N", 0.1663, 0.1668, 0.5825], ["N", 0.3267, 0.492, 0.583], ["N", 0.4974, 0.8288, 0.5786], ["N", 0.4975, 0.3334, 0.5812], ["N", 0.6721, 0.6672, 0.5843], ["N", 0.8331, 0.9997, 0.5804], ["N", 0.6615, 0.1639, 0.5784], ["N", 0.8241, 0.4926, 0.5766], ["N", 0.9996, 0.8311, 0.5818], ["N", 0.0002, 0.3424, 0.5801], ["Ga", 0.1669, 0.6667, 0.5391], ["Ga", 0.3338, 0.0006, 0.5381], ["Ga", 0.1683, 0.1689, 0.5397], ["Ga", 0.3318, 0.4987, 0.5405], ["Ga", 0.4988, 0.8321, 0.5382], ["Ga", 0.4997, 0.3336, 0.5394], ["Ga", 0.6676, 0.6663, 0.5404], ["Ga", 0.8323, 0.9994, 0.5385], ["Ga", 0.6657, 0.1667, 0.5379], ["Ga", 0.8325, 0.4989, 0.5371], ["Ga", 0.9998, 0.8317, 0.539], ["Ga", 0.0016, 0.336, 0.5391], ["N", 0.0, 0.5, 0.5253], ["N", 0.1667, 0.8333, 0.5253], ["N", 0.0, 0.0, 0.5253], ["N", 0.1667, 0.3333, 0.5253], ["N", 0.3333, 0.6667, 0.5253], ["N", 0.3333, 0.1667, 0.5253], ["N", 0.5, 0.5, 0.5253], ["N", 0.6667, 0.8333, 0.5253], ["N", 0.5, 0.0, 0.5253], ["N", 0.6667, 0.3333, 0.5253], ["N", 0.8333, 0.6667, 0.5253], ["N", 0.8333, 0.1667, 0.5253], ["Ga", 0.0, 0.5, 0.4839], ["Ga", 0.1667, 0.8333, 0.4839], ["Ga", 0.0, 0.0, 0.4839], ["Ga", 0.1667, 0.3333, 0.4839], ["Ga", 0.3333, 0.6667, 0.4839], ["Ga", 0.3333, 0.1667, 0.4839], ["Ga", 0.5, 0.5, 0.4839], ["Ga", 0.6667, 0.8333, 0.4839], ["Ga", 0.5, 0.0, 0.4839], ["Ga", 0.6667, 0.3333, 0.4839], ["Ga", 0.8333, 0.6667, 0.4839], ["Ga", 0.8333, 0.1667, 0.4839], ["N", 0.1667, 0.6667, 0.4703], ["N", 0.3333, 1.0, 0.4703], ["N", 0.1667, 0.1667, 0.4703], ["N", 0.3333, 0.5, 0.4703], ["N", 0.5, 0.8333, 0.4703], ["N", 0.5, 0.3333, 0.4703], ["N", 0.6667, 0.6667, 0.4703], ["N", 0.8333, 1.0, 0.4703], ["N", 0.6667, 0.1667, 0.4703], ["N", 0.8333, 0.5, 0.4703], ["N", 0.0, 0.8333, 0.4703], ["N", 1.0, 0.3333, 0.4703], ["Ga", 0.1667, 0.6667, 0.4289], ["Ga", 0.3333, 1.0, 0.4289], ["Ga", 0.1667, 0.1667, 0.4289], ["Ga", 0.3333, 0.5, 0.4289], ["Ga", 0.5, 0.8333, 0.4289], ["Ga", 0.5, 0.3333, 0.4289], ["Ga", 0.6667, 0.6667, 0.4289], ["Ga", 0.8333, 1.0, 0.4289], ["Ga", 0.6667, 0.1667, 0.4289], ["Ga", 0.8333, 0.5, 0.4289], ["Ga", 0.0, 0.8333, 0.4289], ["Ga", 1.0, 0.3333, 0.4289], ["N", 0.0, 0.5, 0.4154], ["N", 0.1667, 0.8333, 0.4154], ["N", 0.0, 0.0, 0.4154], ["N", 0.1667, 0.3333, 0.4154], ["N", 0.3333, 0.6667, 0.4154], ["N", 0.3333, 0.1667, 0.4154], ["N", 0.5, 0.5, 0.4154], ["N", 0.6667, 0.8333, 0.4154], ["N", 0.5, 0.0, 0.4154], ["N", 0.6667, 0.3333, 0.4154], ["N", 0.8333, 0.6667, 0.4154], ["N", 0.8333, 0.1667, 0.4154], ["Ga", 0.0, 0.5, 0.3739], ["Ga", 0.1667, 0.8333, 0.3739], ["Ga", 0.0, 0.0, 0.3739], ["Ga", 0.1667, 0.3333, 0.3739], ["Ga", 0.3333, 0.6667, 0.3739], ["Ga", 0.3333, 0.1667, 0.3739], ["Ga", 0.5, 0.5, 0.3739], ["Ga", 0.6667, 0.8333, 0.3739], ["Ga", 0.5, 0.0, 0.3739], ["Ga", 0.6667, 0.3333, 0.3739], ["Ga", 0.8333, 0.6667, 0.3739], ["Ga", 0.8333, 0.1667, 0.3739], ["N", 0.1667, 0.6667, 0.3604], ["N", 0.3333, 1.0, 0.3604], ["N", 0.1667, 0.1667, 0.3604], ["N", 0.3333, 0.5, 0.3604], ["N", 0.5, 0.8333, 0.3604], ["N", 0.5, 0.3333, 0.3604], ["N", 0.6667, 0.6667, 0.3604], ["N", 0.8333, 1.0, 0.3604], ["N", 0.6667, 0.1667, 0.3604], ["N", 0.8333, 0.5, 0.3604], ["N", 0.0, 0.8333, 0.3604], ["N", 1.0, 0.3333, 0.3604], ["H", 0.3333, 1.0, 0.3388], ["H", 0.1667, 0.1667, 0.3388], ["H", 0.3333, 0.5, 0.3388], ["H", 0.5, 0.8333, 0.3388], ["H", 0.6667, 0.6667, 0.3388], ["H", 0.6667, 0.1667, 0.3388], ["H", 0.8333, 0.5, 0.3388], ["H", 0.0, 0.8333, 0.3388], ["H", 1.0, 0.3333, 0.3388], ["Ga", 0.0077, 0.5043, 0.9998], ["Ga", 0.1688, 0.8373, 0.9997], ["Ga", 0.993, 0.9882, 0.9971], ["Ga", 0.1703, 0.3352, 0.9953], ["Ga", 0.339, 0.6805, 0.0011], ["Ga", 0.3309, 0.1694, 0.9982], ["Ga", 0.5031, 0.5063, 0.0063], ["Ga", 0.6665, 0.8361, 0.0015], ["Ga", 0.5061, 0.0095, 0.0016], ["Ga", 0.6688, 0.3253, 0.0017], ["Ga", 0.8316, 0.6611, 0.0023], ["Ga", 0.8383, 0.1618, 0.9981], ["N", 0.1683, 0.6714, 0.0141], ["N", 0.3339, 0.003, 0.0128], ["N", 0.1587, 0.163, 0.011], ["N", 0.3303, 0.5043, 0.0121], ["N", 0.5055, 0.8414, 0.0151], ["N", 0.5035, 0.3345, 0.0146], ["N", 0.6737, 0.6744, 0.0156], ["N", 0.836, 0.9976, 0.0132], ["N", 0.6761, 0.1653, 0.0144], ["N", 0.8352, 0.4957, 0.0137], ["N", 0.0003, 0.8306, 0.0136], ["N", 0.0033, 0.3346, 0.0114], ["Ga", 0.1664, 0.6675, 0.0553], ["Ga", 0.3328, 0.0004, 0.0548], ["Ga", 0.1649, 0.1661, 0.0535], ["Ga", 0.3302, 0.4995, 0.0549], ["Ga", 0.501, 0.8345, 0.0559], ["Ga", 0.5001, 0.3318, 0.0556], ["Ga", 0.6688, 0.6691, 0.0565], ["Ga", 0.8345, 0.0001, 0.0548], ["Ga", 0.6685, 0.1662, 0.0556], ["Ga", 0.8338, 0.4991, 0.0554], ["Ga", 0.0007, 0.8342, 0.0551], ["Ga", 0.0005, 0.3332, 0.0539], ["N", 0.0, 0.5, 0.0685], ["N", 0.1667, 0.8333, 0.0685], ["N", 0.0, 0.0, 0.0685], ["N", 0.1667, 0.3333, 0.0685], ["N", 0.3333, 0.6667, 0.0685], ["N", 0.3333, 0.1667, 0.0685], ["N", 0.5, 0.5, 0.0685], ["N", 0.6667, 0.8333, 0.0685], ["N", 0.5, 0.0, 0.0685], ["N", 0.6667, 0.3333, 0.0685], ["N", 0.8333, 0.6667, 0.0685], ["N", 0.8333, 0.1667, 0.0685], ["Ga", 0.0, 0.5, 0.1099], ["Ga", 0.1667, 0.8333, 0.1099], ["Ga", 0.0, 0.0, 0.1099], ["Ga", 0.1667, 0.3333, 0.1099], ["Ga", 0.3333, 0.6667, 0.1099], ["Ga", 0.3333, 0.1667, 0.1099], ["Ga", 0.5, 0.5, 0.1099], ["Ga", 0.6667, 0.8333, 0.1099], ["Ga", 0.5, 0.0, 0.1099], ["Ga", 0.6667, 0.3333, 0.1099], ["Ga", 0.8333, 0.6667, 0.1099], ["Ga", 0.8333, 0.1667, 0.1099], ["N", 0.1667, 0.6667, 0.1235], ["N", 0.3333, 1.0, 0.1235], ["N", 0.1667, 0.1667, 0.1235], ["N", 0.3333, 0.5, 0.1235], ["N", 0.5, 0.8333, 0.1235], ["N", 0.5, 0.3333, 0.1235], ["N", 0.6667, 0.6667, 0.1235], ["N", 0.8333, 1.0, 0.1235], ["N", 0.6667, 0.1667, 0.1235], ["N", 0.8333, 0.5, 0.1235], ["N", 0.0, 0.8333, 0.1235], ["N", 1.0, 0.3333, 0.1235], ["Ga", 0.1667, 0.6667, 0.1649], ["Ga", 0.3333, 1.0, 0.1649], ["Ga", 0.1667, 0.1667, 0.1649], ["Ga", 0.3333, 0.5, 0.1649], ["Ga", 0.5, 0.8333, 0.1649], ["Ga", 0.5, 0.3333, 0.1649], ["Ga", 0.6667, 0.6667, 0.1649], ["Ga", 0.8333, 1.0, 0.1649], ["Ga", 0.6667, 0.1667, 0.1649], ["Ga", 0.8333, 0.5, 0.1649], ["Ga", 0.0, 0.8333, 0.1649], ["Ga", 1.0, 0.3333, 0.1649], ["N", 0.0, 0.5, 0.1784], ["N", 0.1667, 0.8333, 0.1784], ["N", 0.0, 0.0, 0.1784], ["N", 0.1667, 0.3333, 0.1784], ["N", 0.3333, 0.6667, 0.1784], ["N", 0.3333, 0.1667, 0.1784], ["N", 0.5, 0.5, 0.1784], ["N", 0.6667, 0.8333, 0.1784], ["N", 0.5, 0.0, 0.1784], ["N", 0.6667, 0.3333, 0.1784], ["N", 0.8333, 0.6667, 0.1784], ["N", 0.8333, 0.1667, 0.1784], ["Ga", 0.0, 0.5, 0.2199], ["Ga", 0.1667, 0.8333, 0.2199], ["Ga", 0.0, 0.0, 0.2199], ["Ga", 0.1667, 0.3333, 0.2199], ["Ga", 0.3333, 0.6667, 0.2199], ["Ga", 0.3333, 0.1667, 0.2199], ["Ga", 0.5, 0.5, 0.2199], ["Ga", 0.6667, 0.8333, 0.2199], ["Ga", 0.5, 0.0, 0.2199], ["Ga", 0.6667, 0.3333, 0.2199], ["Ga", 0.8333, 0.6667, 0.2199], ["Ga", 0.8333, 0.1667, 0.2199], ["N", 0.1667, 0.6667, 0.2334], ["N", 0.3333, 1.0, 0.2334], ["N", 0.1667, 0.1667, 0.2334], ["N", 0.3333, 0.5, 0.2334], ["N", 0.5, 0.8333, 0.2334], ["N", 0.5, 0.3333, 0.2334], ["N", 0.6667, 0.6667, 0.2334], ["N", 0.8333, 1.0, 0.2334], ["N", 0.6667, 0.1667, 0.2334], ["N", 0.8333, 0.5, 0.2334], ["N", 0.0, 0.8333, 0.2334], ["N", 1.0, 0.3333, 0.2334], ["H", 0.3333, 1.0, 0.255], ["H", 0.1667, 0.1667, 0.255], ["H", 0.3333, 0.5, 0.255], ["H", 0.5, 0.8333, 0.255], ["H", 0.6667, 0.6667, 0.255], ["H", 0.6667, 0.1667, 0.255], ["H", 0.8333, 0.5, 0.255], ["H", 0.0, 0.8333, 0.255], ["H", 1.0, 0.3333, 0.255], ["N", 0.1773, 0.6704, 0.6775], ["Al", 0.028, 0.8955, 0.7484], ["N", 0.497, 0.482, 0.7919], ["N", 0.4318, 0.7511, 0.6637], ["Al", 0.2375, 0.8488, 0.704], ["B", 0.2411, 0.925, 0.8461], ["Al", 0.1824, 0.0075, 0.6569], ["N", 0.7436, 0.7298, 0.9243], ["N", 0.8302, 0.8381, 0.6795], ["B", 0.9982, 0.6783, 0.959], ["O", 0.5033, 0.4808, 0.6367], ["N", 0.4861, 0.5515, 0.8593], ["B", 0.8867, 0.268, 0.8266], ["B", 0.5517, 0.2816, 0.7509], ["B", 0.7532, 0.3956, 0.8456], ["B", 0.3628, 0.0005, 0.6359], ["N", 0.3526, 0.76, 0.9641], ["N", 0.686, 0.3388, 0.6334], ["Al", 0.4846, 0.4806, 0.8979], ["Al", 0.4612, 0.5893, 0.6603], ["N", 0.8527, 0.6415, 0.9597], ["Al", 0.6524, 0.3722, 0.8977], ["Al", 0.4843, 0.1137, 0.8776], ["Al", 0.6216, 0.516, 0.7067], ["Al", 0.6192, 0.098, 0.7818], ["Al", 0.5617, 0.0534, 0.7206], ["B", 0.7729, 0.615, 0.8151], ["Al", 0.1159, 0.2854, 0.8545], ["N", 0.3579, 0.2156, 0.9608], ["O", 0.9811, 0.2291, 0.8293], ["O", 0.6541, 0.8305, 0.9613], ["B", 0.5433, 0.4747, 0.7667], ["Al", 0.3189, 0.1683, 0.9241], ["B", 0.9232, 0.4569, 0.7445], ["N", 0.1288, 0.0768, 0.7566], ["O", 0.8026, 0.6218, 0.6992], ["Al", 0.5748, 0.6612, 0.9436], ["Al", 0.1469, 0.2171, 0.7336], ["N", 0.2635, 0.4211, 0.8313], ["O", 0.9099, 0.4577, 0.7731], ["Al", 0.456, 0.8659, 0.8321], ["N", 0.1452, 0.138, 0.8623], ["O", 0.0259, 0.0048, 0.6492], ["O", 0.2904, 0.2381, 0.791], ["N", 0.1194, 0.816, 0.9552], ["B", 0.9163, 0.9749, 0.6672], ["N", 0.9273, 0.7742, 0.8881], ["N", 0.3428, 0.6712, 0.8474], ["B", 0.7922, 0.7873, 0.7788], ["N", 0.0806, 0.2789, 0.6373], ["Al", 0.8272, 0.4548, 0.9459], ["N", 0.8849, 0.0914, 0.6719], ["Al", 0.523, 0.3313, 0.6485], ["N", 0.6315, 0.2934, 0.8627], ["Al", 0.6833, 0.1734, 0.8455], ["O", 0.6211, 0.8545, 0.6316], ["N", 0.2138, 0.8826, 0.6339], ["B", 0.0818, 0.9208, 0.9413], ["O", 0.823, 0.4091, 0.9102], ["N", 0.676, 0.9117, 0.7028], ["N", 0.8612, 0.3447, 0.8498], ["N", 0.0195, 0.5575, 0.9583], ["N", 0.3989, 0.3029, 0.8435], ["B", 0.3999, 0.6836, 0.9082], ["O", 0.1055, 0.8587, 0.8571], ["N", 0.5757, 0.4282, 0.7431], ["Al", 0.8038, 0.9562, 0.9376], ["O", 0.3001, 0.5873, 0.7969], ["N", 0.6838, 0.5612, 0.8828], ["B", 0.8447, 0.7578, 0.9461], ["Al", 0.6661, 0.1593, 0.6463], ["N", 0.9567, 0.145, 0.7237], ["Al", 0.2936, 0.8811, 0.7879], ["B", 0.3837, 0.4236, 0.8438], ["O", 0.2782, 0.8515, 0.8282], ["N", 0.5778, 0.2566, 0.7811], ["B", 0.9313, 0.186, 0.6446], ["O", 0.2616, 0.2356, 0.7058], ["Al", 0.8024, 0.9925, 0.7383], ["N", 0.2858, 0.7068, 0.9082], ["N", 0.7563, 0.2043, 0.8089], ["N", 0.5715, 0.6541, 0.6946], ["N", 0.768, 0.4858, 0.8228], ["N", 0.2337, 0.3884, 0.7525], ["Al", 0.0774, 0.71, 0.6518], ["N", 0.5586, 0.0102, 0.8614], ["B", 0.2204, 0.1044, 0.7788], ["B", 0.4384, 0.8935, 0.9571], ["O", 0.4161, 0.8938, 0.711], ["Al", 0.6471, 0.9208, 0.8767], ["N", 0.3671, 0.1415, 0.636], ["O", 0.8185, 0.6811, 0.7889], ["N", 0.0671, 0.3422, 0.6874], ["N", 0.1165, 0.4116, 0.8861], ["N", 0.2055, 0.7674, 0.7574], ["N", 0.0553, 0.5374, 0.731], ["N", 0.5087, 0.1738, 0.915], ["Al", 0.5237, 0.3685, 0.9568], ["B", 0.8822, 0.7419, 0.6853], ["B", 0.7892, 0.6897, 0.898], ["N", 0.411, 0.5726, 0.9218], ["O", 0.5442, 0.5296, 0.9684], ["B", 0.1425, 0.3725, 0.6609], ["O", 0.0192, 0.7903, 0.6766], ["N", 0.8161, 0.1683, 0.6297], ["B", 0.2945, 0.5653, 0.8245], ["B", 0.8323, 0.4544, 0.645], ["B", 0.2811, 0.6425, 0.6654], ["Al", 0.765, 0.3741, 0.793], ["Al", 0.1987, 0.7001, 0.9408], ["O", 0.5101, 0.7555, 0.8885], ["N", 0.4976, 0.1683, 0.7317], ["B", 0.9994, 0.2341, 0.953], ["O", 0.719, 0.8295, 0.7968], ["N", 0.7195, 0.6786, 0.8342], ["B", 0.5075, 0.8584, 0.6426], ["Al", 0.3908, 0.1933, 0.7044], ["O", 0.573, 0.43, 0.9231], ["O", 0.8049, 0.3669, 0.7287], ["B", 0.1868, 0.6457, 0.7418], ["O", 0.3201, 0.3171, 0.9063], ["O", 0.4795, 0.9428, 0.7967], ["B", 0.6954, 0.7971, 0.6921], ["N", 0.8729, 0.4362, 0.6717], ["O", 0.6699, 0.0462, 0.7499], ["B", 0.5577, 0.1659, 0.9435], ["N", 0.8688, 0.132, 0.958], ["N", 0.6586, 0.3068, 0.9602], ["Al", 0.2242, 0.4024, 0.9178], ["N", 0.5162, 0.0327, 0.9583], ["B", 0.6805, 0.7758, 0.8232], ["N", 0.4905, 0.9876, 0.6344], ["O", 0.7709, 0.989, 0.903], ["N", 0.842, 0.8559, 0.7526], ["B", 0.2757, 0.508, 0.7393], ["N", 0.1544, 0.0073, 0.9186], ["Al", 0.7261, 0.328, 0.6956], ["N", 0.932, 0.5834, 0.6272], ["Al", 0.9534, 0.4317, 0.8832], ["Al", 0.2988, 0.4161, 0.789], ["N", 0.037, 0.6179, 0.8742], ["N", 0.2694, 0.5095, 0.6585], ["N", 0.3287, 0.0623, 0.8569], ["Al", 0.4667, 0.7638, 0.7056], ["N", 0.1337, 0.3357, 0.9531], ["N", 0.945, 0.9073, 0.9535], ["B", 0.0124, 0.7299, 0.8726], ["B", 0.4801, 0.6867, 0.858], ["Al", 0.4601, 0.3012, 0.8058], ["N", 0.3176, 0.6389, 0.7303], ["O", 0.2537, 0.0118, 0.7912], ["B", 0.2831, 0.1689, 0.8537], ["Al", 0.2018, 0.6185, 0.8749], ["N", 0.5593, 0.3449, 0.6864], ["N", 0.1411, 0.8268, 0.7371], ["N", 0.5982, 0.8116, 0.8416], ["B", 0.9774, 0.2032, 0.697], ["N", 0.6763, 0.1312, 0.6866], ["B", 0.6395, 0.5947, 0.8574], ["Al", 0.0356, 0.4919, 0.6935], ["O", 0.2805, 0.015, 0.6874], ["B", 0.7432, 0.0462, 0.6865], ["Al", 0.0741, 0.9718, 0.8828]]}, "definitions": "The barrier for holes is the channel's valence edge less the insulator's, and that for electrons is the insulator's conduction edge less the channel's. By our own rule, the glass's valence edge passes over one filled level for every 20 anions, which in oxides usually puts it 0.2 to 0.7 eV under the highest, and with nitrogen can put it further. Its conduction edge passes over up to as many empty levels that are spread over fewer than ten atoms.", "run_times": ["r²SCAN and HSE06 on the channel's crystal (4 atoms): 11 s on 16 vCPUs (Intel Xeon).", "melt, quench and vibrations of the glass with PET-MAD, 6 runs (139 atoms): 1,760 to 4,435 s each on 4 vCPUs (AMD EPYC, Intel Xeon).", "r²SCAN relaxation of the glass in the DFT code, 6 runs (139 atoms): 171 to 433 s each on 16 vCPUs (AMD EPYC, Intel Xeon).", "levels of the glass in the DFT code, once with HSE06 and twice with dielectric-dependent PBE0, 6 runs (139 atoms): 123 to 656 s each on 16 vCPUs (AMD EPYC, Intel Xeon).", "melt and quench of the insulator on the channel with PET-MAD, 10 runs (331 atoms): 2,403 to 5,247 s each on 16 vCPUs (AMD EPYC).", "r²SCAN relaxation of the stack in the DFT code, 10 runs (421 atoms): 452 to 1,083 s each on 16 vCPUs (AMD EPYC, Intel Xeon)."]}